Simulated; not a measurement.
{"material": "amorphous Si₅₈B₃₂P₁₀ oxide", "nominal_atomic_percent": {"B": 11.07, "O": 65.4, "P": 3.46, "Si": 20.07}, "how_its_cells_were_made": "The learned potential PET-MAD-S 1.6 cooled 6 melts of about 99 atoms (starting temperature 3900 to 4500 K) at 110 to 120 K/ps, with its pressure corrected to DFT's, to 45% of their starting temperature, and then to 300 K in a few ps. VASP, in r²SCAN+rVV10 without spin, then relaxed each glass's atoms and volume at 0 K. Springs kept the hot anions from pairing. So fast a quench leaves more disorder than a real glass has, and the composition may really crystallise or unmix.", "cell": "Number 3 of 6. One cell's values scatter about the glass's.", "atoms_in_the_cell": {"B": 11, "O": 64, "P": 3, "Si": 20}, "structure": {"method": "A learned potential's quench, last relaxed in r²SCAN+rVV10 by our DFT code.", "cubic_cell_side_angstrom": 11.406, "positions_angstrom": {"B": [[1.58, 8.1, 5.99], [11.05, 7.4, 4.64], [3.61, 8.04, 4.7], [7.25, 7.54, 3.08], [8.84, 10.28, 11.32], [4.87, 6.65, 6.29], [1.64, 8.83, 8.33], [10.79, 9.13, 0.86], [9.95, 6.14, 10.52], [10.04, 0.72, 8.51], [11.27, 9.44, 3.21]], "O": [[10.2, 1.26, 7.24], [2.95, 0.12, 4.54], [10.66, 8.31, 3.69], [0.62, 1.38, 4.19], [6.44, 3.28, 3.84], [4.91, 2.69, 10.21], [2.23, 6.61, 11.33], [9.73, 9.25, 0.0], [6.15, 8.34, 2.99], [4.45, 10.85, 6.6], [4.91, 0.34, 11.35], [8.09, 5.49, 6.31], [5.54, 3.19, 1.34], [1.36, 8.35, 9.55], [3.07, 2.64, 3.14], [8.54, 8.04, 6.65], [7.87, 7.19, 1.91], [11.11, 3.48, 3.05], [7.4, 1.17, 5.06], [8.95, 0.03, 0.62], [9.05, 6.23, 9.49], [10.14, 6.55, 5.16], [6.92, 4.92, 8.6], [4.46, 7.3, 1.21], [2.81, 10.25, 11.27], [0.37, 8.25, 0.6], [6.77, 7.51, 9.02], [8.99, 0.93, 9.33], [5.06, 9.56, 8.82], [7.03, 5.88, 11.11], [1.02, 8.29, 7.22], [7.67, 4.63, 1.94], [5.47, 5.45, 6.41], [10.21, 1.14, 2.59], [4.87, 1.79, 5.44], [1.09, 1.71, 1.77], [10.87, 9.89, 1.99], [10.04, 10.17, 6.21], [0.78, 10.14, 3.94], [10.92, 11.03, 8.61], [7.67, 7.13, 4.3], [3.05, 2.7, 0.58], [7.98, 11.08, 2.98], [2.52, 9.85, 8.16], [0.94, 7.36, 5.04], [6.45, 0.76, 9.23], [7.82, 2.04, 1.9], [7.59, 9.93, 5.26], [11.26, 6.32, 10.26], [3.58, 8.51, 3.43], [4.24, 5.0, 11.32], [3.89, 0.55, 8.9], [4.68, 7.48, 7.36], [6.78, 3.23, 6.52], [4.45, 7.02, 5.04], [4.72, 9.94, 1.54], [3.26, 0.5, 1.78], [5.5, 11.02, 4.16], [7.93, 10.43, 7.8], [4.35, 7.26, 9.97], [9.54, 5.85, 0.4], [1.01, 11.32, 6.26], [2.8, 8.59, 5.67], [7.85, 10.18, 10.38]], "P": [[2.66, 1.98, 1.91], [3.83, 10.89, 0.68], [0.0, 2.07, 2.93]], "Si": [[11.0, 11.23, 6.97], [7.44, 6.13, 9.55], [5.23, 7.95, 8.81], [7.76, 11.26, 9.18], [7.11, 11.14, 4.34], [4.72, 8.48, 2.28], [8.53, 9.64, 6.53], [6.86, 3.28, 2.28], [5.03, 1.11, 9.89], [1.37, 0.01, 4.69], [0.95, 7.39, 10.77], [4.41, 0.25, 5.2], [4.48, 3.45, 0.17], [8.03, 5.88, 1.0], [6.82, 4.77, 6.98], [3.83, 6.56, 11.32], [8.73, 0.74, 2.03], [3.95, 10.53, 8.1], [8.6, 6.81, 5.57], [6.36, 2.41, 5.21]]}}, "density": {"method": "The volume that VASP's r²SCAN+rVV10 gave after the learned potential's quench.", "known_error": "It was 4% from the measured density (root mean square) in 45 oxide glasses and dense films.", "caution": "Some of these results are doubtful; see the notes after them.", "g_per_cm3": 2.01, "notes_on_the_results": {"caution": ["In this cell, 10% of the volume lies over 2.2 Å from any atom, where another cell of this glass has 2%. Such holes can put the density, the conductivity and the dielectric constants far under a dense film's."]}}, "thermal_conductivity": {"method": "Calculated by the harmonic theory of Allen and Feldman, in r²SCAN+rVV10 without spin, by our plane-wave PAW DFT code. That relaxed the cell's atoms again at its volume, to 0.003 eV/Å, and found its force constants by perturbation theory, at 500 eV and Γ. They were interpolated to 4×4×4 wavevectors, with the long-ranged forces of the Born charges. A mode's diffusivity sums its couplings to the others by the heat flux, and we gave that sum's delta function a Gaussian's standard deviation of 1.7 meV, which is four spacings of the lower half of the modes. The modes have Bose–Einstein statistics, and the structure is frozen at every temperature. Anharmonicity, the long free paths of sound waves, any electrons' heat and a film's interfaces are left out.", "known_error": "It usually reads low, and it failed its check on films. For about 55 bulk oxide glasses at room temperature, it gave a median 0.8 of the measured value, and 0.65 to 1.1 for eight in ten. About a quarter of those were measured as diffusivities, which we multiplied by our own heat capacities. For 19 oxide and nitride films the median was 0.8 too, but that range was 0.5 to 1.6, and it predicted the changes between one laboratory's films no better than assuming none. In–Zn and In–Ga–Zn oxides read 0.45 to 0.75, and no oxide of Hf or Zr could be checked. Other temperatures are nearly unchecked, and the cold values can be much lower still, as Si₃N₄'s was at 100 K.", "at_300_k_w_per_m_k": 0.762, "along_x_y_and_z_at_300_k_w_per_m_k": [0.749, 0.64, 0.896], "by_temperature_w_per_m_k": {"100 K": 0.389, "150 K": 0.53, "200 K": 0.631, "250 K": 0.705, "300 K": 0.762, "400 K": 0.842, "500 K": 0.895, "600 K": 0.931}}, "dielectric_response": {"method": "Perturbation theory in r²SCAN+rVV10 by our DFT code, on a shifted 2×2×2 mesh, with the ions' part from the harmonic modes at Γ. One soft mode can dominate that part in a cell.", "known_error": "These weren't themselves checked against measurements. In 356 oxide cells both constants were a median 2% above those of a method in VASP, whose static constant erred by about 25% against measured oxides. That one was 1.6 to 1.8 times too high for five of nine films with much La or Zr, and only 0.4 to 0.6 of the four highest measured constants, those of Nb₂O₅, SrTa₂O₆, LaLuO₃ and a bismuth borate.", "electronic_dielectric_constant": 2.07, "static_dielectric_constant": 3.53, "mean_born_charges_e": {"B": 2.19, "O": -1.55, "P": 3.34, "Si": 3.25}}, "run_times": ["r²SCAN+rVV10 relaxation, perturbation theory with a field and Allen–Feldman sums in our DFT code (98 atoms): 668 s on 16 vCPUs (Intel Xeon)."]}